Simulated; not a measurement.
{"formula": "Pd4Sb", "space_group": "P-1", "property": "Mössbauer parameters", "of": {"nucleus": "121Sb"}, "method": {"name": "r²SCAN", "program": "dft", "known_error": "In our tests its isomer shifts missed 16 measured ones by 0.5 mm/s on average, and its quadrupole couplings missed 83 measured ones of various elements, three of them Sb's, by 10% in the median."}, "notes": ["The parameters are for atoms at rest. Velocities are for the γ ray of 37.13 keV. The coupling is eQVzz, for the ground level's tabulated quadrupole moment Q of −543 mb (Stone, IAEA, INDC(NDS)-0833, 2021).", "The isomer shift is against InSb, from the density at the nucleus by a straight line that is fitted to the measured shifts of 16 sites. In our tests that line put InSb itself at +0.47 mm/s, and not at zero. How well it ranks similar crystals hasn't been tested.", "Spin–orbit coupling is left out, which can move the gradients at and beside Sb. In our tests it moved some heavy elements' by next to nothing, and Bi's in Bi₂Se₃ by over half."], "structure": {"cell": {"a": 4.827, "b": 4.903, "c": 7.47, "alpha": 80.69, "beta": 74.04, "gamma": 72.23}, "sites": [["Pd", "2i", 0.0302, 0.2566, 0.3887], ["Pd", "2i", 0.2107, 0.2096, 0.9942], ["Pd", "2i", 0.4001, 0.6938, 0.8185], ["Pd", "2i", 0.4475, 0.2359, 0.5971], ["Sb", "2i", 0.1391, 0.7591, 0.2298]], "relaxed_in": "r²SCAN", "starting_structure": "a guess, made by putting other elements into another crystal's structure, and relaxing or resizing it with learned potentials"}, "values": {"sites": {"Sb": {"isomer_shift_mm_per_s": 1.86, "quadrupole_coupling_mm_per_s": -2.37, "Vzz_1e21_V_per_m2": 5.4, "asymmetry": 0.63, "Vzz_axis": "at 38° to its shortest bond (to Pd)"}}}, "ground_state": {"method": "r²SCAN", "program": "dft", "energy_above_hull_meV_per_atom": 6, "magnetic_order": "none"}, "notes_on_the_results": {"notes": ["By Löwdin's projections, Sb's valence shell holds 1.51 s and 3.23 p electrons, of which the p orbital along the axis of Vzz holds 1.06 electrons, and the two across it 1.08 each on average. These counts move charge from anions to cations, so they compare only between sites with like neighbours, and to about 0.03 electron. In our tests an imbalance of under 0.2 electron followed the gradient poorly. In a few test crystals an s electron was worth about −19 mm/s of shift, and a p electron +1."]}, "run_times": {"this_property": ["r²SCAN single point with electric field gradients, 2 runs (10 atoms): 29 s (1,183 k-points) and 72 s (2,601 k-points) on 16 vCPUs (AMD EPYC).", "r²SCAN single point (10 atoms, 540 k-points): 37 s on 16 vCPUs (AMD EPYC).", "Together these used 37 vCPU-minutes."]}}